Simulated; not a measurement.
{"film": "amorphous In–Ga oxide (In:Ga = 3:1)", "defect": "two H in an oxygen vacancy", "series": "Pairs of H in oxygen vacancies in amorphous In–Ga oxide (In:Ga = 3:1), from site to site", "method": "Plane-wave PAW DFT in our DFT code, at the one k-point (¼, ¼, ¼) and at the film's own fixed lattice. r²SCAN found the structures, with the middle of a smooth cutoff at 330 eV in the searches and then at 540 eV. HSE06, DD-PBE0 and HISS are single points at those structures, at 510 eV. DD-PBE0 has 1/ε∞ = 0.255 of exact exchange, by the film's calculated ε∞, and HISS is a double range-separated hybrid. An even number of electrons was relaxed without spin, and then tested for a lower magnetic state in r²SCAN, but in the hybrids only at saddles with a narrow gap. \"HSE06, relaxed\" is no single point, but has each structure converged again in HSE06. At each charge DFT relaxed starting structures about the site, and for a full shell that stayed there a learned potential proposed more. The lowest form at the site was taken, which needn't be the lowest in the cell. Where hops were searched, it then settled, step by step, into any lower minimum that it reaches with its electrons kept, either over less than 0.2 eV or, if that minimum is no hop away, by a way no higher than its lowest hop. Values are for the settled form unless they say otherwise. At charge 0 only forms with both H on metals were searched, and others may lie lower. At +2, which was searched less widely, the pair is H₂, or one H on metal with a hydroxyl near it. A formation energy has the Fermi level at the conduction edge, counts O from ½O₂ and H from ½H₂ at rest, and has Kumagai and Oba's correction for a charge's images. A level (q/q′) is the Fermi level at which those charges tie. Levels are counted from the same method's conduction edge in the perfect cell, with its atoms at rest, so a negative one is in the gap and a positive one in the band. That edge is at Γ, from a 2×2×2 mesh. Electrons that spread over more than a quarter of the atoms are the band's, and give no value. Atoms' shares and charges, lengths and harmonic wavenumbers are r²SCAN's. A free energy adds the ideal gas and three modes for each atom that comes or goes, and no other change in the film's vibrations or edges. To see whether the glass itself had relaxed, each full shell's form was undone, with any missing O put back in the best of up to 25 holes. A form one hop away wasn't, and may include such a gain. It's the end of one of the lowest few hops, and others may end lower. In, Ga and Zn count as bonded to O within 2.65, 2.35 and 2.5 Å, and to H within 2.45, 2.2 and 2.25. A bond to O is broken or made if it passes that by 0.15 Å on both sides. Coordinates are in Å from the O, the vacant site, the H or the middle of two H.", "film's_making": "The film is modelled by 8 cubic, periodic and stoichiometric cells of 180 atoms, with no surface and no hydrogen of their own. A learned potential cooled each from a melt, at 10 K/ps from 1,900 to 700 K, at no pressure. r²SCAN relaxed the cells to zero pressure, though a cube keeps a shear stress of about 1 GPa, and aged them: it put a vacancy (neutral, and +2) or a proton at each O, or a hydride beside each metal atom, relaxed, undid that and relaxed again, and kept any form that was over 0.04 eV lower with no O–O or metal–metal bond. A wider search can still find lower ones. A sputtered or ALD film isn't made so, and its structure may differ.", "known_errors": "At 34 sites r²SCAN's search was repeated with twice the effort and another seed. Of their 60 forms, 49 kept their energy within 0.05 eV. Seven came out lower, by up to 0.4 eV (about 30% of r²SCAN's gap), and four higher, by up to 0.75. Forms in five compositions were relaxed again in cells eight times as large, in r²SCAN at the lower cutoff and with no new search. Some bare vacancies then gave their electrons to the band, and fell by 0.4 to 1.5 eV (30% of r²SCAN's gap or more), so the small cell can hold forms that a film wouldn't. They were all three neutral ones whose filled level lay within 0.3 eV of the conduction edge, three of 13 from there to 0.7, and seven of nine at +1 within 0.6, but none of 13 deeper forms. With electrons kept at the defect, 39 levels moved by 0.05 eV (root mean square; 4% of that gap), and 81 formation energies by 0.06, but 20 others, in which more than five atoms move over 0.5 Å, by 0.18 (15%). At the same structures, 16 r²SCAN levels differed in VASP by 0.04 eV, and 40 formation energies by 0.07 (root mean squares; 3 and 5% of the gap). From each method's conduction edge, 29 levels lay on average 0.57 eV higher in r²SCAN than in the RPA with G₀W₀'s edge, and 0.40 higher in HSE06 (19 and 14% of G₀W₀'s gap). DD-PBE0's and HISS's differed from the RPA's by 2 and 5% of it (root mean squares), though their gaps are 17% wider.", "lab_check": "We found no measured thermodynamic level or formation energy of this defect in an amorphous film, so those and their trends with composition are unchecked. HSE06's gap of amorphous InGaZnO₄ is 21% under measured ones, and DD-PBE0's and HISS's are 8 to 9% over.", "cell": {"atoms": "In54 Ga18 O108", "side_Å": 13.35, "film's_density_g/cm³": 6.51}, "site": "cell 3, site 142 (InGa2), an O that was chosen at random, apart from its cell's others", "that_O_in_the_perfect_film": {"its_metals_(and_how_many_O_each_has)": "Ga at 1.84 Å (4 O), Ga at 1.88 Å (4 O), In at 2.18 Å (6 O)", "Bader_charge_e": -1.31, "electron's_potential_energy_over_the_mean_at_O_eV": -0.38, "atoms_within_3.5_Å_xyz": "O 0.00 0.00 0.00; Ga -0.38 0.97 1.52; Ga 1.72 0.69 -0.30; In -1.66 0.33 -1.38; O 1.35 1.29 2.02; O -0.15 1.56 -2.37; O -1.41 -0.05 2.62; O -0.79 -1.41 -2.51; O 1.65 2.49 -0.53; O -2.85 -1.04 -0.31; O 2.28 0.08 -2.10; In -2.15 -1.81 1.44; O 3.16 -0.31 0.35; Ga -0.12 -2.88 -1.51; O -0.93 2.71 1.60; O -2.83 1.80 -0.37; O -1.25 -3.23 -0.15; In 0.71 -0.21 -3.40; O 1.61 -2.92 -1.04"}, "cell's_gap_eV": {"r²SCAN": 1.28, "HSE06": 2.26, "DD-PBE0": 3.0, "HISS": 3.2, "HSE06, relaxed": 2.31}, "calculated_static_permittivity_in_the_correction": 15.0, "charges": [{"charge": "+2", "starting_structures": "31", "hydrogen_is": "one H on metal and a hydroxyl", "hydrogen": [{"nearest_O_Å": 2.497, "its_metals": "Ga at 1.58 Å (3 O), In at 2.20 Å (5 O)", "other_H_Å": 2.755, "Bader_charge_e": -0.46}, {"nearest_O_Å": 0.992, "next_O_Å": 1.7, "between_those_O_Å": 2.61, "nearest_O's_metals": "Ga at 1.86 Å (4 O), In at 2.19 Å (6 O)", "other_H_Å": 2.755, "Bader_charge_e": 0.64}], "from_the_chosen_site_Å": 1.12, "film's_change": {"furthest_move": "Ga by 1.01 Å", "move_over_0.5_Å": "3 Ga and 2 O", "bonds_broken": "3 Ga–O", "bonds_made": "2 Ga–O"}, "atoms_within_3.5_Å_xyz": "H -1.31 -0.14 -0.40; H 1.31 0.14 0.40; O 1.59 -0.08 -0.52; Ga -1.33 0.76 0.90; O 0.36 1.04 1.49; Ga 0.54 0.86 -1.74; O 0.61 2.58 -1.27; O -1.07 0.88 -2.67; O -2.34 -0.21 2.10; O -1.87 2.51 1.00; O 1.37 -0.15 -3.08; In 2.28 -1.74 -1.78; O 0.59 -2.95 -1.69; In -2.88 0.02 -1.94", "H's_wavenumbers_cm⁻¹": [3189, 1818, 1010, 832, 759, 687], "formation_energy_eV": {"r²SCAN": 2.39, "HSE06": 2.35, "DD-PBE0": 2.98, "HISS": 3.0, "HSE06, relaxed": 2.42}, "of_which_the_images'_correction_in_r²SCAN_eV": 0.33, "to_add_for_a_free_energy_eV": {"for its O, against 0.2 bar of O₂": {"100 °C": -0.4}, "for its H, against 0.05 bar of H₂": {"100 °C": 0.75}, "note": "Those two gases can't be in equilibrium together. In H₂, water sets a far lower potential for O, which wasn't calculated."}}, {"charge": "+1", "starting_structures": "2, of which 1 trapped their charge elsewhere in the film and 1 gave electrons to the conduction band", "no_form": "r²SCAN found none here, and the hybrids weren't tried."}, {"charge": "0", "starting_structures": "39", "hydrogen_is": "two H on metals", "hydrogen": [{"nearest_O_Å": 2.501, "its_metals": "Ga at 1.54 Å (3 O), In at 1.94 Å (5 O)", "other_H_Å": 2.016, "Bader_charge_e": -0.45}, {"nearest_O_Å": 2.533, "its_metals": "Ga at 1.55 Å (4 O)", "other_H_Å": 2.016, "Bader_charge_e": -0.42}], "from_the_chosen_site_Å": 0.2, "film's_change": {"furthest_move": "O by 0.39 Å"}, "atoms_within_3.5_Å_xyz": "H -0.87 0.44 0.28; H 0.87 -0.44 -0.28; Ga 1.74 0.81 -0.01; Ga -0.60 1.19 1.59; In -1.88 0.51 -1.38; O 1.20 1.23 1.93; O -0.26 1.67 -2.20; O -0.87 -1.22 -2.40; O -2.92 -0.89 -0.23; O 1.61 2.57 -0.45; Ga -0.19 -2.71 -1.44; O -1.54 0.18 2.80; In -2.30 -1.61 1.57; O 2.38 0.26 -2.19; O -1.31 -3.05 -0.06; O 1.56 -2.76 -1.01; In 0.67 -0.05 -3.27; O 3.40 0.03 0.37", "H's_wavenumbers_cm⁻¹": [2114, 1931, 1020, 717, 668, 565], "formation_energy_eV": {"r²SCAN": 4.34, "HSE06": 4.21, "DD-PBE0": 4.2, "HISS": 4.36, "HSE06, relaxed": 4.21}, "a_lower_form_one_hop_away": {"hop": "from two H on metals to one H on metal and a hydroxyl", "barrier_in_r²SCAN_eV": 1.0, "formation_energy_eV": {"r²SCAN": 4.22, "HSE06": 4.06, "DD-PBE0": 4.07, "HISS": 4.43, "HSE06, relaxed": 4.07}}, "to_add_for_a_free_energy_eV": {"for its O, against 0.2 bar of O₂": {"100 °C": -0.4}, "for its H, against 0.05 bar of H₂": {"100 °C": 0.66, "250 °C": 0.9}, "note": "Those two gases can't be in equilibrium together. In H₂, water sets a far lower potential for O, which wasn't calculated."}}], "level_(+2/0)_from_the_conduction_edge_eV": {"r²SCAN": 0.98, "HSE06": 0.93, "DD-PBE0": 0.61, "HISS": 0.68, "HSE06, relaxed": 0.89}, "that_level_with_the_lower_forms_one_hop_away_eV": {"r²SCAN": 0.91, "HSE06": 0.86, "DD-PBE0": 0.54, "HISS": 0.72, "HSE06, relaxed": 0.83}, "stable_charge_at_the_conduction_edge,_before_any_hop": {"r²SCAN": "+2", "HSE06": "+2", "DD-PBE0": "+2", "HISS": "+2", "HSE06, relaxed": "+2"}, "those_methods_agree_on_it": true, "formation_energy_of_this_site's_vacancy_with_no_H,_before_any_settling_elsewhere,_by_charge_eV": {"+2": {"r²SCAN": 3.66, "HSE06": 3.76, "DD-PBE0": 4.42, "HISS": 4.85, "HSE06, relaxed": 3.8}, "0": {"r²SCAN": 4.08, "HSE06": 3.99, "DD-PBE0": 4.02, "HISS": 4.51, "HSE06, relaxed": 3.99}}, "energy_of_filling_it_from_H₂,_for_each_H,_with_electrons_at_the_conduction_edge_eV": {"from charge 0 to 0": {"r²SCAN": 0.13, "HSE06": 0.11, "DD-PBE0": 0.09, "HISS": -0.07, "HSE06, relaxed": 0.11}, "from charge +2 to 0": {"r²SCAN": 0.34, "HSE06": 0.22, "DD-PBE0": -0.11, "HISS": -0.24, "HSE06, relaxed": 0.2}}, "notes": ["At charge +2, the film doesn't go back once the defect is undone, but in r²SCAN stays 0.13 eV over where it began."], "note_on_the_runs": "A run of rough relaxations has up to four, with the time of all and the steps of the longest.", "run_times": ["rough r²SCAN relaxations of a search, in our DFT code, 27 runs (180 to 181 atoms): 38 to 588 s each on 8 vCPUs (AMD EPYC, Intel Xeon).", "relaxations with a learned potential, and not DFT, 2 runs (181 atoms): 7 to 8 s each on one shared H100.", "r²SCAN relaxation and single point, in our DFT code, 4 runs (180 to 181 atoms): 314 to 339 s each on 8 vCPUs (AMD EPYC, Intel Xeon).", "single points in HSE06, DD-PBE0, HISS, with the search for lower states, in our DFT code, 3 runs (180 to 181 atoms): 824 to 2,495 s each on 16 vCPUs (AMD EPYC, Intel Xeon).", "HSE06 relaxation and single point, in our DFT code, 3 runs (180 to 181 atoms): 433 to 560 s each on 16 vCPUs (AMD EPYC).", "r²SCAN force constants by finite differences, in our DFT code, 3 runs (180 to 181 atoms): 200 to 704 s each on 8 vCPUs (AMD EPYC, Intel Xeon).", "rough r²SCAN relaxations of a search, in our DFT code, 2 runs (181 atoms): 173 to 339 s each on 4 vCPUs (AMD EPYC).", "the molecule O₂ in each method, in our DFT code (2 atoms): 43 s on one H200.", "the molecule H₂ in each method, in our DFT code (2 atoms): 44 s on one H200.", "single points in r²SCAN, HSE06, DD-PBE0, HISS, with the search for lower states, in our DFT code (180 atoms): 4,662 s on 32 vCPUs (Intel Xeon).", "single points in HSE06, with the search for lower states, in our DFT code (180 atoms): 46 s on one H100."]}